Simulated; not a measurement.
{"formula": "Fe2Pt3Ag", "space_group": "P4/mmm", "property": "optical response and colour of a metal", "method": {"name": "r²SCAN", "program": "dft", "known_error": "In our tests on 21 metals, its reflectance near 633 nm missed the measured one by 4 percentage points in the median, but by 19 to 28 in copper, TiN and AuAl₂, and in an earlier test by 38 in VN."}, "notes": ["The spectrum is that of independent particles, without local fields or spin–orbit coupling. The free electrons' damping isn't calculated, but taken as 0.1 eV. The transitions between bands are smeared by 0.1 eV, and their lifetimes, which would smooth peaks and dips, are left out.", "A reflectance is a flat surface's at normal incidence, and the colour is that of its mirror reflection in daylight. They and ε are means over polarisations. The film is free-standing and has that mean ε, and the sunlight is AM1.5G. The sphere is far smaller than the wavelength, and a value for a range is a mean over photon energy.", "These are the figures of the magnetic order that is given, and can change much with that order. The plasma energy and colour can be far off if the moments are false.", "The lowest plasmon is taken as the first energy at which ε₁ rises through zero with an ε₂ under 2, or under 5 if that zero is sharp.", "The remaining notes are on the crystal's structure and ground state.", "r²SCAN puts the magnetic metals Cr, Fe and Co too low in energy beside many of their compounds, so one that has been made can seem unstable, most of all where that element is among its competing phases.", "r²SCAN can give a metal moments that are too large, or that the real one lacks, and can choose the wrong order."], "caution": "The crystal's structure or ground state is in some doubt; see the notes after the results.", "structure": {"cell": {"a": 2.776, "c": 11.435}, "sites": [["Fe", "2g", 0, 0, 0.1605], ["Pt", "1c", 0.5, 0.5, 0], ["Pt", "2h", 0.5, 0.5, 0.3131], ["Ag", "1b", 0, 0, 0.5]], "relaxed_in": "r²SCAN", "starting_structure": "a calculated one from the Alexandria database"}, "values": {"unscreened_plasma_energy_of_free_electrons_eV": 6.54, "least_unscreened_plasma_energy_over_polarisations_eV": 5.43, "polarisation_of_plasmon_and_onset": "across c", "lowest_plasmon_eV": null, "interband_onset_eV": null, "reflectance_percent": {"450 nm": 60, "550 nm": 61, "633 nm": 62, "650 nm": 62}, "permittivity_at_633_nm": {"ε1": -5.3, "ε2": 26}, "interband_ε2": {"0.5 eV": 32, "0.75 eV": 26, "1 eV": 24, "1.25 eV": 27, "1.5 eV": 27, "2 eV": 25, "3 eV": 15, "5 eV": 5.9}, "plasmonic_quality_−ε1/ε2_at_633_nm": 0.2, "colour_CIELAB": {"L*": 82, "a*": 0, "b*": 1, "C*": 1}, "sunlight_absorbed_by_an_opaque_piece_percent": 34, "daylight_through_a_10_nm_film_percent": 18, "width_of_hyperbolic_range_eV": 0.0, "absorption_of_a_small_sphere_in_water_um2_per_um3": {"400 to 700 nm": 13, "700 to 1350 nm": 4.8}, "mean_interband_ε2_from_800_to_2500_nm": 26}, "ground_state": {"method": "r²SCAN", "program": "dft", "energy_above_hull_meV_per_atom": 18, "magnetic_order": "ferromagnetic", "kind_of_order_is_decided_in_this_method": false}, "notes_on_the_results": {"notes": ["The free electrons' plasma energy is 6.54 eV (7.0 across c and 5.4 along c). The plasmon is given for light polarised across c, where the crystal conducts best. That polarisation's ε₁ first rises through zero at 8.72 eV, but with an ε₂ of 3.1 that is too damped to count as a plasmon. With such a loss a zero counts only if its width is under a fifth of its energy, and this one's width is more than that energy. That polarisation has no plasmon up to 24 eV.", "For light polarised across c, the ε₂ of the transitions between bands is already over 1 at 0.3 eV, the lowest energy that is looked at, so no onset is given.", "At 633 nm, depending on the polarisation, it reflects 61% across c and 64% along c, a contrast of 3 points.", "The absorption of a small sphere of it in water has no strong, clear peak between 0.5 and 5 eV, but rises to 88 μm² per μm³ by 5 eV. The sphere's plasmon needs ε₁ near −3.5 and a small ε₂.", "From 7.58 eV to 8 eV, the highest that is looked at, ε₁ is negative for one polarisation and positive for another. But to count as hyperbolic it has to be larger in size than ε₂ in both, and no such range is 0.05 eV wide. Within that stretch it comes nearest at 7.88 eV, where ε is −0.27 + 3.5i across c and 0.26 + 3.3i along c.", "The remaining notes are on the crystal's structure and ground state.", "The magnetic order is undecided, since the lowest states are too close to rank with confidence."]}, "run_times": {"this_property": ["r²SCAN single point with independent-particle optics (6 atoms, 1,568 k-points, 784-point k-mesh for the optics, 112 bands, k·p interpolation between the k-points, spin-polarised): 2.8 min on 4 vCPUs (AMD EPYC)."]}}